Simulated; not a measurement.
{"formula": "CaNi2O4", "space_group": "C2/c", "property": "relaxed structure and formation energy", "method": {"name": "r²SCAN+U (U = 2.4 eV on Ni)", "program": "dft", "known_error": "On oxides and halides with a U in our tests, it missed measured formation enthalpies by 0.03 eV per atom and volumes by 1% on average. Its competing phases and elements may have used any of our builds. Put on one zero, their energies agreed within 0.13 meV per atom in nine of ten, but about one magnetic run in fifty ended in another state."}, "notes": ["The hull is built from a list of measured and predicted phases of these elements, in the same method. Most of those were relaxed by a learned potential and then loosely by DFT, which in a few left the potential's cell as it was.", "The energies of the metals with a U, and of O₂, F₂ and Cl₂, each have a shift that is fitted to measured formation enthalpies.", "A label such as Ni1 counts that element's sites, in the structure's order.", "The formation energy is relative to fcc Ca, Ni's fitted energy and O₂'s fitted energy.", "In our tests on oxides, the gap in r²SCAN with a U missed measured ones by 0.5 eV on average, and was about as often too wide as too narrow.", "r²SCAN+U can choose the wrong magnetic order, or give one to a crystal that really has none."], "caution": "Some of these results are doubtful; see the notes after them.", "structure": {"cell": {"a": 7.713, "b": 8.817, "c": 5.886, "beta": 129.21}, "sites": [["Ca", "4e", 0, 0.3872, 0.25], ["Ni", "4a", 0, 0, 0], ["Ni", "4c", 0.25, 0.25, 0], ["O", "8f", 0.0158, 0.2125, 0.0001], ["O", "8f", 0.2338, 0.0368, 0.9062]], "relaxed_in": "r²SCAN+U (U = 2.4 eV on Ni)", "before_relaxation": {"source": "a calculated one from the Materials Project", "space_group": "P-1", "cell": {"a": 6.078, "b": 6.08, "c": 6.097, "alpha": 118.22, "beta": 93.09, "gamma": 118.13}, "sites": [["Ca", "2i", 0.3728, 0.745, 0.6225], ["Ni", "1a", 0, 0, 0], ["Ni", "1b", 0, 0, 0.5], ["Ni", "1c", 0, 0.5, 0], ["Ni", "1e", 0.5, 0.5, 0], ["O", "2i", 0.1858, 0.9923, 0.7586], ["O", "2i", 0.194, 0.9277, 0.1894], ["O", "2i", 0.238, 0.4265, 0.7378], ["O", "2i", 0.2609, 0.4949, 0.1888]]}}, "values": {"formation_energy_eV_per_atom": -1.595, "energy_above_hull_meV_per_atom": 83, "band_gap_eV": 1.01, "gap_is_direct": false, "least_direct_gap_eV": 1.19, "density_g_per_cm3": 4.74, "volume_Å3_per_atom": 11.08, "magnetic_order": "antiferromagnetic", "kind_of_order_is_decided_in_this_method": true, "net_moment_μB_per_formula_unit": 0.0, "dimensions_of_bonding": 3, "is_polar": false, "nearest_neighbours_Å": {"Ni–O": 1.84, "Ca–O": 2.19}, "neighbours": {"Ca": "6 O (4 at 2.19 and 2 at 2.81 Å) [2 more O at 3.37 Å]", "Ni1": "6 O (2 at 1.88, 2 at 1.90 and 2 at 2.22 Å) [NiO₆ octahedron, uneven bonds, angles 78 to 102°]", "Ni2": "6 O (2 at 1.84, 2 at 1.94 and 2 at 2.31 Å)", "O1": "3 Ni (1 at 1.84, 1 at 1.88 and 1 at 2.31 Å, the nearest two 104° apart) and 1 Ca at 2.19 Å", "O2": "3 Ni (1 at 1.90, 1 at 1.94 and 1 at 2.22 Å, the nearest two 111° apart) and 2 Ca at 2.19 and 2.81 Å"}, "shortest_distances_of_other_pairs_Å": {"Ni–Ni": 2.93, "Ca–Ni": 3.29, "Ca–Ca": 3.55}, "lowest_mixture_of_other_formulas": [{"formula": "Ni7O8", "space_group": "Fm-3m", "share_of_atoms": 0.536, "formation_energy_eV_per_atom": -1.166, "structure_is_from": "our own calculations"}, {"formula": "CaO2", "space_group": "C2/c", "share_of_atoms": 0.268, "formation_energy_eV_per_atom": -2.259, "structure_is_from": "OQMD"}, {"formula": "Ca3Ni2O6", "space_group": "R-3c", "share_of_atoms": 0.196, "formation_energy_eV_per_atom": -2.285, "structure_is_by_analogy": true}], "energy_above_that_mixture_meV_per_atom": 83}, "notes_on_the_results": {"notes": ["DFT reaches this structure both by itself and after a learned potential has taken the relaxation's first steps. No distortion of lower symmetry was looked for, except any that an order of spins or orbitals brings, so the crystal may be unstable against one.", "The crystal's relaxation began in space group P-1 with 14 atoms in the primitive cell, and ended within 0.03 Å of the higher symmetry of space group C2/c.", "Through its 6 O, Ca shares edges with 2 Ca and 4 Ni, and corners with 10 Ni. Through its 6 O, Ni1 shares edges with 2 Ca and 6 Ni, and corners with 6 Ca. Through its 6 O, Ni2 shares edges with 2 Ca and 6 Ni, and corners with 4 Ca.", "Another structure of this formula, one from the Materials Project in space group Pnma, lies 74 meV per atom below the crystal. That structure has a formation energy of −1.669 eV per atom and 9.9 Å³ per atom, and is listed with 28 atoms in its primitive cell. On its own mesh of k-points, that structure's gap is zero in r²SCAN+U (a full calculation may find another magnetic order, and a gap that differs by about 1 eV).", "Occupations of the d shells' natural orbitals, out of 1 for each spin, with U = 2.4 eV on Ni: Ni2, majority 1.00 × 2, 0.99 × 2, 0.62 and minority 1.00, 0.99 × 2, 0.38, 0.20; Ni1, majority 1.00 × 2, 0.99 × 2, 0.62 and minority 1.00, 0.99 × 2, 0.37, 0.21.", "The electrons with a U may settle in several states, and this is the lowest that a search found in this cell.", "The band gap is indirect, from Γ to a point near k = (0.95, 0.1, −0.57). The least direct gap lies at the zone-boundary point k = (0.5, 0.5, −0.5). Here k is in the reciprocal axes of the conventional cell."]}, "run_times": {"relaxation_and_ground_state": ["The learned potential PET-OMat, first guess at the structure, which DFT may not use (14 atoms): 7 s on 4 vCPUs (AMD EPYC).", "r²SCAN+U single point, 14 runs (14 atoms): from 8 s (5×5×5 k-mesh, light settings) to 28 s (4×4×4 k-mesh, spin-polarised) on 4 vCPUs (AMD EPYC), summing to 4.3 min.", "r²SCAN+U single point, 26 runs (spin-polarised): from 11 s (14 atoms, 5×5×5 k-mesh, light settings) to 35 s (28 atoms, 64 k-points, light settings) on 16 vCPUs (AMD EPYC), summing to 8.9 min.", "r²SCAN+U search for the lowest filling of the orbitals, 5 runs (14 atoms, spin-polarised, light settings): from 21 s to 97 s (both of those: 3×3×3 k-mesh) on 4 vCPUs (AMD EPYC), summing to 4.2 min.", "r²SCAN+U relaxation, 10 runs (14 atoms, spin-polarised): from 11 s (60 k-points, 2 steps) to 51 s (5×5×5 k-mesh, 13 steps) on 16 vCPUs (AMD EPYC), summing to 4.7 min.", "r²SCAN+U single point with band energies, 3 runs (14 atoms, 294 k-points, spin-polarised): from 30 s (bands at 76 k-points) to 37 s (bands at 230 k-points) on 16 vCPUs (AMD EPYC), summing to 1.7 min.", "Together these used 4.7 vCPU-hours."]}}